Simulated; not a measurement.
{"formula": "BaAu2GeSeS3", "space_group": "P1", "property": "Pockels effect", "method": {"name": "r²SCAN perturbation theory for χ⁽²⁾, the Raman tensors and the Born charges, and r²SCAN+rVV10 finite displacements for the vibrations at Γ, in a clamped cell at 0 K and at low optical frequency", "program": "The DFT code, with our own scripts for combining those by Veithen, Gonze and Ghosez's formula", "known_error": "In our tests on three crystals whose gaps in r²SCAN are under 1.5 eV, CdSe's r was 0.9 times the measured one, GaAs's 1.4 times, and CuCl's had the wrong sign."}, "notes": ["r is in Voigt's notation, with x along a and y in the plane of a and b. Symmetry gives the entries that aren't listed, and all change sign in the inverted crystal.", "Each largest value is over all polarisations of the light and directions of the field. The field's sense, which isn't given, is the one that makes r positive, and its parts' signs follow that.", "A field E changes the refractive index n by −n³rE/2.", "The electrons' and the ions' parts are given for the six largest entries only.", "The values leave out spin–orbit coupling."], "caution": "The crystal's structure or ground state is in some doubt; see the notes after the results.", "values": {"largest_r_pm_per_V": 6.58, "largest_n3r_pm_per_V": 101, "largest_n3r_over_the_permittivity_along_the_field_pm_per_V": 7.86, "of_the_largest_r": {"light_polarised": "at θ = 2° from z and φ = −45° from x", "field": "at θ = 85° from z and φ = 174° from x", "electrons_part_pm_per_V": 2.08, "ions_part_pm_per_V": 4.5, "clamped_permittivity_along_the_field": 13.0, "vibrations_that_give_most": [{"frequency_cm-1": 34, "part_pm_per_V": 5.07, "kinetic_energy": "56% on Ba and 24% on Au"}, {"frequency_cm-1": 52, "part_pm_per_V": -0.97, "kinetic_energy": "82% on Au and 16% on Ba"}]}, "of_the_largest_n3r_over_the_permittivity": {"light_polarised": "at θ = 5° from z and φ = 1° from x", "field": "at θ = 89° from z and φ = −14° from x", "refractive_index": 2.49, "r_pm_per_V": 6.47, "electrons_part_pm_per_V": 2.04, "ions_part_pm_per_V": 4.43, "clamped_permittivity_along_the_field": 12.7, "vibrations_that_give_most": [{"frequency_cm-1": 34, "part_pm_per_V": 4.93, "kinetic_energy": "56% on Ba and 24% on Au"}]}, "r_pm_per_V": {"r31": -6.5, "r21": 5.57, "r53": -2.53, "r62": 1.82, "r12": 0.76, "r33": 0.74, "r32": 0.67, "r23": -0.54, "r42": -0.52, "r22": -0.51, "r61": 0.5, "r43": 0.48, "r63": 0.47, "r51": -0.4, "r52": -0.39, "r13": 0.28, "r11": -0.26, "r41": 0.23}, "electrons_parts_pm_per_V": {"r31": -2.02, "r21": 1.54, "r53": -1.71, "r62": 1.29, "r12": 0.45, "r33": 0.42}, "ions_parts_pm_per_V": {"r31": -4.48, "r21": 4.03, "r53": -0.82, "r62": 0.53, "r12": 0.31, "r33": 0.32}, "refractive_indices_for_light_polarised": {"at θ = 55° from z and φ = −90° from x": 2.425, "at θ = 35° from z and φ = 98° from x": 2.518, "at θ = 86° from z and φ = 3° from x": 2.706}}, "structure": {"cell": {"a": 6.446, "b": 6.433, "c": 6.47, "alpha": 77.91, "beta": 59.81, "gamma": 61.16}, "sites": [["Ba", "1a", 0, 0, 0], ["Au", "1a", 0.4932, 0.3255, 0.6812], ["Au", "1a", 0.5015, 0.6955, 0.3339], ["Ge", "1a", 0.9923, 0.502, 0.512], ["Se", "1a", 0.3791, 0.4968, 0.1607], ["S", "1a", 0.0283, 0.5038, 0.8389], ["S", "1a", 0.6373, 0.8373, 0.5223], ["S", "1a", 0.9596, 0.1734, 0.5017]], "relaxed_in": "r²SCAN+rVV10", "starting_structure": "a calculated one from the Open Quantum Materials Database"}, "ground_state": {"method": "r²SCAN+rVV10", "program": "dft", "energy_above_hull_meV_per_atom": 32, "magnetic_order": "none"}, "notes_on_the_results": {"notes": ["The electrons' response keeps r²SCAN's own gap, which is about 1.0 eV on its k-mesh, though a mesh can miss the band edges. The cell is clamped, as above its acoustic resonances, so the part that a piezoelectric strain adds is left out.", "An assumed error of 0.06 eV/Å² in the force constants could change the largest r by about 0.78 pm/V.", "The product n³r is largest for about the same light and field as r.", "An assumed error of 0.06 eV/Å² in the force constants could change the r in the largest n³r over the permittivity by about 0.76 pm/V.", "The remaining notes are on the crystal's structure and ground state.", "At its size, the gap in r²SCAN+rVV10 is typically 20 to 40% too narrow, by our tests, and can be under half the real one."]}, "run_times": {"this_property": ["r²SCAN DFPT Raman tensors and χ⁽²⁾ with their ground state (8 atoms, 4×4×4 k-mesh, 7×7×7 k-mesh for the density and further k-points of its own for the field's response): 7.7 min on 16 vCPUs (AMD EPYC).", "r²SCAN+rVV10 finite-difference Γ-point phonons with their ground state (8 atoms, 5×5×5 k-mesh): 3.3 min on 16 vCPUs (AMD EPYC).", "r²SCAN DFPT permittivity and Born charges with their ground state (8 atoms, 5×5×5 k-mesh, further k-points of its own for the field's response): 58 s on 16 vCPUs (AMD EPYC).", "Together these used 3.2 vCPU-hours."]}}